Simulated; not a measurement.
{"formula": "In2AlAs3", "space_group": "I-4m2", "property": "surface energy and band edges", "of": {"face": "(0 0 1)", "terminations": ["half a plane of In, with As at 1.56 Å and In at 3.12 Å beneath it as cut", "half a plane of In, with As at 1.58 Å and Al at 2.90 Å beneath it as cut"]}, "method": {"name": "r²SCAN+rVV10 on a slab, with HSE06 for the band edges that are marked so", "program": "dft", "known_error": "In our tests on ten faces, ionisation energies were on average 0.4 eV off in HSE06 and 0.8 in r²SCAN, and up to 1.1 and 1.7 too low (MgO), and seven faces' affinities 0.3 and 0.4 eV off on average, and up to 0.9 and 1.2; the surface energy is untested."}, "notes": ["The cut leaves half of one plane on each side, and a face that ends in a whole plane can have very different values.", "The cut breaks 11.4 In–As (2.61 to 2.62 Å) bonds per nm², for the two new faces together.", "The slab's two sides differ, so its energy and stress are their means, and any pair of numbers is in the order of the terminations.", "The slab is bare and stoichiometric. A learned potential (PET-OMat) chose its cut and starting positions, from which r²SCAN+rVV10 relaxed it, with its middle held. A reconstruction may have been missed."], "caution": "Some of these results are doubtful; see the notes after them.", "values": {"mean_surface_energy_J_per_m2": 0.94, "ionisation_energy_eV": [4.73, 4.84], "electron_affinity_eV": [3.91, 4.02], "ionisation_energy_hse06_eV": [4.84, 4.95], "electron_affinity_hse06_eV": [3.71, 3.83], "mean_tensile_surface_stress_averaged_over_directions_N_per_m": 0.5, "outer_atoms_move_out_from_slab_middle_A": [{"In": -1.21}, {"In": -1.18}]}, "structure": {"cell": {"a": 4.196, "c": 17.837}, "sites": [["In", "4e", 0, 0, 0.3374], ["Al", "2a", 0, 0, 0], ["As", "2c", 0, 0.5, 0.25], ["As", "4f", 0, 0.5, 0.5742]], "relaxed_in": "r²SCAN+rVV10", "starting_structure": "a calculated one, made by putting other elements into a structure from the Materials Project or the Crystallography Open Database and relaxing it with the learned potential PET-OMat", "slab": {"atoms": 36, "thickness_A": 26.8, "surface_cell": {"a": 5.93, "b": 5.93, "gamma": 90.0}}}, "ground_state": {"method": "r²SCAN+rVV10", "program": "dft", "energy_above_hull_meV_per_atom": 13, "magnetic_order": "none"}, "notes_on_the_results": {"notes": ["Relaxing moves In atoms by up to 1.2 Å, so the values are of a face that has rearranged, and may no longer end as it was cut.", "The remaining notes are on the crystal's structure and ground state.", "At its size, the gap in r²SCAN+rVV10 is typically 20 to 40% too narrow, by our tests, and can be under half the real one."]}, "run_times": {"this_property": ["The learned potential PET-OMat, first guess at the structure, which DFT may not use (6 atoms): 8 s on 4 vCPUs (AMD EPYC).", "The learned potential PET-OMat, screening and relaxations of candidate slabs, 4 runs (at most 128 atoms): from 30 s (1 face) to 3.0 min (13 faces) on 16 vCPUs, summing to 5.3 min.", "r²SCAN+rVV10 relaxation in a fixed cell, 6 runs (cell with vacuum): from 21 s (24 atoms, 16 k-points, 4 steps) to 80 s (48 atoms, 12 k-points, 5 steps) on 16 vCPUs (AMD EPYC), summing to 4.5 min.", "r²SCAN+rVV10 single point, 15 runs: from 9 s (6 atoms, 255 k-points) to 2.4 min (36 atoms, 78 k-points, cell with vacuum) on 16 vCPUs (AMD EPYC), summing to 13 min.", "r²SCAN+rVV10 single point, 6 runs: from 22 s (6 atoms, 189 k-points) to 2.1 min (6 atoms, 1,248 k-points) on 4 vCPUs (AMD EPYC), summing to 4.5 min.", "r²SCAN+rVV10 single point with band energies, 3 runs (cell with vacuum): from 81 s (36 atoms, 25 k-points, bands at 38 k-points) to 1.9 min (48 atoms, 14 k-points, bands at 21 k-points) on 16 vCPUs (AMD EPYC), summing to 4.7 min.", "r²SCAN+rVV10 single point with band energies (6 atoms, 147 k-points, bands at 1 k-point): 8 s on 4 vCPUs (AMD EPYC).", "HSE06 single point (6 atoms, 147 k-points): 13 s on 16 vCPUs (AMD EPYC).", "HSE06 single point, 3 runs (cell with vacuum): from 41 s (24 atoms, 9 k-points) to 1.7 min (30 atoms, 6 k-points) on 16 vCPUs (AMD EPYC), summing to 3.7 min.", "Together these used 8.7 vCPU-hours.", "These runs were for 5 cuts of its faces together."]}}